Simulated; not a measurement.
{"formula": "Y0.25Bi0.75F3", "space_group": "Pnma", "property": "random alloy", "of": {"alloy": "Y1-xBixF3", "x": 0.75}, "method": {"name": "r²SCAN on a special quasirandom cell of 128 atoms, at 0 K and without the entropy of mixing; the gap is HSE06's without spin–orbit coupling, self-consistent on one k-point, plus what a dense mesh adds in the end members, and with degenerate band edges averaged", "program": "The DFT code, and icet 4.0 for the arrangement", "known_error": "In our tests on 56 compounds of Tl, Pb or Bi, HSE06 without spin–orbit coupling missed the measured gap by 0.5 eV on average, and was usually too wide."}, "notes": ["The distances are means over each shared site's 9 nearest atoms.", "The formation energy is relative to rhombohedral Bi, hcp Y (ferromagnetic in r²SCAN, unlike the real metal; the moments lower that metal by about 40 meV per Y atom) and F₂ molecules.", "Coordinates of k are in the reciprocal axes of the conventional cell."], "structure": {"cell": {"a": 6.675, "b": 7.097, "c": 4.398}, "sites": [[{"Y": 0.25, "Bi": 0.75}, "4c", 0.1295, 0.25, 0.0652], ["F", "4c", 0.4828, 0.25, 0.9242], ["F", "8d", 0.1638, 0.5662, 0.8928]], "relaxed_in": "r²SCAN", "starting_structure": "one between the relaxed YF3 and BiF3, both begun in the structure of YF3, which is a measured one from the Crystallography Open Database"}, "values": {"band_gap_eV": 6.72, "band_gap_with_spin_orbit_eV": null, "gap_type": null, "bowing_at_this_x_eV": null, "end_members_gaps_in_this_structure_eV": {"YF3": 10.26, "BiF3": 6.65}, "mixing_energy_meV_per_atom": 5.2, "interaction_parameter_eV_per_shared_site": 0.112, "formation_energy_eV_per_atom": -3.076, "density_g_per_cm3": 7.52, "volume_Å3_per_atom": 13.02, "volume_above_vegards_law_percent": -0.5, "mean_nearest_neighbour_distances_Å": {"Y–F": 2.34, "Bi–F": 2.41}}, "ground_state": {"method": "r²SCAN", "program": "dft", "energy_above_hull_meV_per_atom": 5}, "notes_on_the_results": {"notes": ["The valence top has only 27% of its weight near k = (0.46, 0.29, 0.38) and the conduction bottom has only 50% of its weight near k = (0.25, 0.5, 0.49), unlike an end member's, so the gap counts as neither direct nor indirect. It may be narrower in a larger cell.", "The gap with spin–orbit coupling has no value, since the conduction bottom's levels lie 0.05 eV apart in this cell, and the coupling moves them differently. Taken as it stands, the coupling's change of −1.14 eV would give 5.58 eV.", "The bowing has no value, since a band edge is unlike the end members'. Taken as they stand, the gaps would give 4.99 eV.", "That figure is of the gap from near k = (0.46, 0.29, 0.38) to near k = (0.25, 0.5, 0.49), which is 10.60 eV in YF3 and 6.68 in BiF3.", "The structure is the supercell's average, in YF3's symmetry, and the atoms lie up to 0.15 Å from its sites. A learned potential took the relaxation's first steps, and DFT finished it."]}, "run_times": {"this_property": ["r²SCAN single point, 2 runs (16 atoms): 6 s (48 k-points, spin-polarised) and 17 s (192 k-points) on 4 vCPUs.", "r²SCAN relaxation (16 atoms, 48 k-points, 5 steps): 7 s on 4 vCPUs (AMD EPYC).", "r²SCAN single point with band energies (16 atoms, 48 k-points, bands at 87 k-points): 6 s on 16 vCPUs (AMD EPYC).", "r²SCAN single point with band energies, 2 runs (16 atoms, 48 k-points): 6 s (bands at 22 k-points) and 7 s (bands at 10 k-points) on 4 vCPUs.", "The learned potential PET-MAD, first guess at the structure, which DFT may not use (16 atoms): 20 s on 4 vCPUs (AMD EPYC).", "r²SCAN single point, 5 runs (16 atoms): from 7 s (64 k-points) to 24 s (200 k-points) on 4 vCPUs, summing to 74 s.", "r²SCAN relaxation, 3 runs (16 atoms): from 10 s (45 k-points, 2 steps) to 31 s (48 k-points, 11 steps) on 4 vCPUs (Intel Xeon), summing to 65 s.", "r²SCAN relaxation (128 atoms, 2×2×2 k-mesh, 6 steps): 2.3 min on 16 vCPUs (Intel Xeon).", "r²SCAN single point with band energies, 2 runs: 12 s (16 atoms, 48 k-points, bands at 86 k-points) and 84 s (128 atoms, 1 k-point, bands at 12 k-points) on 16 vCPUs (Intel Xeon).", "r²SCAN single point with band energies, 6 runs (16 atoms): from 4 s (8 k-points, bands at 5 k-points) to 19 s (48 k-points, bands at 40 k-points) on 4 vCPUs, summing to 70 s.", "The learned potential PET-MAD, relaxations of the shaken end members, with the choice of their supercell (128 atoms): 95 s on 4 vCPUs (AMD EPYC).", "HSE06 single point with band energies, 4 runs (16 atoms, bands at 5 k-points): from 19 s (8 k-points) to 31 s (45 k-points) on 16 vCPUs (Intel Xeon), summing to 1.7 min.", "icet and the learned potential PET-MAD, search for a special quasirandom structure, and its relaxation to start DFT from (128 atoms): 2.6 min on 4 vCPUs (AMD EPYC).", "r²SCAN+SOC single point with band energies, 2 runs (16 atoms, 8 k-points, bands at 5 k-points): 11 to 20 s each on 4 vCPUs.", "r²SCAN+SOC single point with band energies (128 atoms, 1 k-point, bands at 2 k-points): 3.8 min on 16 vCPUs (Intel Xeon).", "HSE06 single point with unfolded bands (128 atoms, 1 k-point, bands at 5 k-points): 2.0 h on 16 vCPUs (Intel Xeon).", "Together these used 35 vCPU-hours.", "Its runs, timed or not, include those on its pure end members."]}}